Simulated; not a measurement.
{"formula": "Sc4MgPd5", "space_group": "P4/mmm", "property": "orbital make-up of the electronic states", "method": {"name": "r²SCAN, with Löwdin's projections of the states", "program": "our DFT code", "known_error": "In our tests on 61 crystals, our DFT code and VASP agreed within 0.05 eV on a centre and 1 point on a share nine times in ten, but another choice of orbitals often changes a share by 10 to 60% of itself, and typically moves a centre by 0.1 eV, or by 0.3 for an early metal's d and 0.7 for a metal's p."}, "notes": ["Our DFT code projects the states on free atoms' orbitals, made orthogonal by Löwdin's method, and our own script averages over energy, so counts and shares are approximate.", "A shell's centre is the mean energy of the middle 80% of its filled states, over all its element's atoms, and its marks are the means around their 10% and 90% points. Its count includes its share of the bonds, so a formally empty shell has one too.", "Energies are from the Fermi level, and states are counted down to −12 eV, or −17 for Sc 3d. A shell may have gaps between its marks, so its centre is a mean and needn't be a level. Weight in a distant band can pull a mark far out, and the centre too.", "Densities of states are of both spins, and are converged to about 5%, except beside narrow peaks and in dips. Those at the Fermi level are averaged over about 0.1 eV, so beside a steep edge they take in its tail.", "The rest of the states lies in shells that aren't named, such as most elements' outer s, or in no orbital, as between the atoms. Most metals' empty p shells aren't projected on, so their neighbours' counts and shares take in part of that weight.", "The d shell of Sc is wide enough to take in part of the neighbours' states, so its weight in the filled states and at the Fermi level can be too high."], "structure": {"cell": {"a": 3.279, "c": 16.243}, "sites": [["Sc", "2g", 0, 0, 0.1939], ["Sc", "2g", 0, 0, 0.3978], ["Mg", "1a", 0, 0, 0], ["Pd", "1d", 0.5, 0.5, 0.5], ["Pd", "2h", 0.5, 0.5, 0.0962], ["Pd", "2h", 0.5, 0.5, 0.2954]], "relaxed_in": "r²SCAN", "starting_structure": "a calculated one from the Alexandria database"}, "values": {"filled_shells": {"Sc 3d": {"electrons_per_atom": 1.7, "centre_eV": -2.48, "lower_mark_eV": -4.5, "upper_mark_eV": -0.3}, "Pd 4d": {"electrons_per_atom": 9.4, "centre_eV": -3.62, "lower_mark_eV": -4.6, "upper_mark_eV": -2.5}}, "states_at_the_fermi_level_per_eV_per_atom": 0.51, "mean_states_per_eV_per_atom_in_ranges_from_the_fermi_level": {"−1.5 to 0 eV": 0.44, "−0.3 to 0 eV": 0.53, "0 to 0.3 eV": 0.52, "0 to 1.5 eV": 0.92}, "shares_at_the_fermi_level_percent": {"Sc 3d": 49, "Pd 4d": 16, "the rest": 35}, "states_at_the_fermi_level_per_eV_per_atom_of_its_element": {"Sc 3d": 0.63, "Pd 4d": 0.16}}, "ground_state": {"method": "r²SCAN", "program": "our DFT code", "energy_above_hull_meV_per_atom": 0, "magnetic_order": "none"}, "notes_on_the_results": {"notes": ["Within 1.5 eV of the Fermi level the density of states, per eV and atom and averaged over about 0.1 eV, is highest (1.46) at +1.15 eV. Within 1.5 eV of the Fermi level it is lowest (0.29) at the lower end of that range."]}, "run_times": {"this_property": ["Our DFT code, r²SCAN single point with density of states (10 atoms, 363 k-points, 1,600-point k-mesh for the density of states): 16 s on 16 vCPUs (AMD EPYC)."]}}